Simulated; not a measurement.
{"material": "YAlO₃/PbGeO₃ on La₀.₅Y₀.₅AlO₃(001)", "family": "junctions of perovskite oxides", "design": {"substrate": "La0.5Y0.5AlO3", "face": "001", "first": "YAlO3", "second": "PbGeO3"}, "junction": "YAlO₃/PbGeO₃ on La₀.₅Y₀.₅AlO₃(001)", "structure": "perovskite", "substrate": "La₀.₅Y₀.₅AlO₃", "face": "(001)", "method": {"program": "dft", "version": "0.2.0 for most permittivities and relaxations of superlattices", "settings": "PAW at 520 eV. Each layer is relaxed in r²SCAN as a strained bulk crystal. Its band edges are those of a dielectric-dependent hybrid, which is PBE0 with its share of exact exchange set once to the inverse of the layer's electronic permittivity in r²SCAN. r²SCAN adds the shifts from a finer k-mesh and from spin–orbit coupling. The potentials at the atoms of an r²SCAN superlattice line up the two layers, whose middles are held while the interfaces relax, and the barriers are the mean of its two interfaces'."}, "check_against_measurements": {"summary": "The barrier for holes was compared with five measured junctions (Schafranek et al., 2011; Treske et al., 2015; Baniecki et al., 2017; Kim et al., 2019; Hoffmann et al., 2026), which are too few for a verdict. Two of the five are photoemission values that their authors think 0.3 and 0.4 eV too small, and two more junctions were left out since laboratories disagree. Its mean error was 0.58 eV in a value, more than the measured values' mean size of 0.34 eV, and 0.43 eV in a change between two junctions, which beats predicting no change (0.73 eV) only through one of the five. Two barriers calculated as 1.1 eV were measured as 0.16 and 0.30 eV, and one calculated as −0.54 eV as 0.15 eV. HSE06, which hadn't been chosen beforehand, did better on the same five, with 0.37 eV in a value and 0.16 eV in a change. The barrier for electrons did worse than predicting no change, with a mean error of 1.2 eV on six junctions, whose values were derived from valence offsets and gaps, or from tunnelling fits that their authors call underestimates (Kim et al., 2017 and 2019; Cho et al., 2021). Alloys and the gaps are unchecked.", "properties": {"barrier for holes": {"bar": "missed, with too few cases, an error in a change of 0.43 eV, against a bar of 0.35 and 0.73 for predicting no change, and an error in a value of 0.58 eV, against a bar of 0.17", "least_change_taken_as_resolved": "0.75 eV"}}, "failed": {"barrier for electrons": "an error in a change of 0.83 eV, against a bar of 0.13 and 0.27 for predicting no change"}}, "warnings": "An alloy is one small ordered cell, the interfaces are undoped, and the atoms don't vibrate. Whether a layer could be grown, or would relax its strain, separate or take another structure, is untested. Each bulk layer keeps a centre of inversion, so a ferroelectric is calculated unpolarised. The superlattice's free planes can polarise. In five junctions with a titanate, barring their moves in the plane changed the r²SCAN line-up by up to 0.05 eV. Relaxed in the DFT code's r²SCAN, eleven alloys' lattice constants lay from 0.1% below to 0.8% above the interpolated ones, so an alloy's strains can be out by that much. Two B cations in equal amounts are in rock-salt order, whose gap may be far from a random alloy's. The layers share an AO plane at one interface and a BO₂ plane at the other, and the barriers are the mean of the two. Those planes leave no charge even where the cations' valences differ, so any electron gas is left out.", "definitions": "The barrier for electrons is the second layer's conduction edge less the first's, and that for holes is the first's valence edge less the second's. Of the four methods, the last is the result, and the only one that the check against measurements speaks of. The substrate only sets the lattice in the plane. Strain is positive under tension, against a lattice that in an alloy is interpolated linearly between calculated ones.", "barriers_from_the_first_layer_into_the_second_eV": {"r²SCAN": {"electrons": -4.988, "holes": -0.795}, "HSE06": {"electrons": -5.093, "holes": -1.115}, "dielectric-dependent hybrid": {"electrons": -5.449, "holes": -1.587}, "that hybrid with spin–orbit coupling": {"electrons": -5.475, "holes": -1.573}}, "calculated_alignment": "straddling (type I)", "layers": [{"material": "YAlO₃", "is_an_ordered_model_of_an_alloy": false, "strains_along_the_cell_vectors_in_the_plane_percent": [1.18, 1.18], "principal_strains_in_the_plane_percent": [1.18, 1.18], "strain_along_the_growth_percent": -1.2, "mean_bonds_A": {"Al–O": 1.915}, "mean_B_O_B_angles_degrees": {"in the plane": 152.9, "across the plane": 151.4}, "electronic_permittivity_r2scan": 3.86, "share_of_exact_exchange": 0.259, "orbitals_of_the_edges_r2scan": {"valence": {"O 2p": 0.978, "Y 4p": 0.006, "Y 4d": 0.014}, "conduction": {"O 2s": 0.044, "O 2p": 0.107, "Y 5s": 0.015, "Y 4d": 0.833}}, "gap_eV": {"r²SCAN": 6.046, "HSE06": 7.135, "dielectric-dependent hybrid": 7.99, "that hybrid with spin–orbit coupling": 7.976}, "structure_before_relaxing_A": {"symbols": ["O", "O", "O", "O", "O", "O", "O", "O", "O", "O", "O", "O", "Al", "Al", "Al", "Al", "Y", "Y", "Y", "Y"], "cell": [[5.302, 0.0, 0.0], [0.0, 5.302, 0.0], [0.0, 0.0, 7.358881]], "positions": [[1.19295, 1.45805, -0.183959], [3.84395, 1.19295, 0.183959], [1.45805, 4.10905, -0.183959], [4.10905, 3.84395, 0.183959], [0.265119, 0.0, 1.83972], [2.385881, 2.651, 1.83972], [1.19295, 1.45805, 3.863399], [3.84395, 1.19295, 3.495481], [1.45805, 4.10905, 3.863399], [4.10905, 3.84395, 3.495481], [-0.265119, 0.0, 5.51916], [2.916119, 2.651, 5.51916], [0.0, 0.0, 0.0], [2.651, 2.651, 0.0], [0.0, 0.0, 3.67944], [2.651, 2.651, 3.67944], [2.651, 0.0, 1.83972], [0.0, 2.651, 1.83972], [2.651, 0.0, 5.51916], [0.0, 2.651, 5.51916]]}, "structure_after_relaxing_A": {"symbols": ["O", "O", "O", "O", "O", "O", "O", "O", "O", "O", "O", "O", "Al", "Al", "Al", "Al", "Y", "Y", "Y", "Y"], "cell": [[5.302, 0.0, 0.0], [0.0, 5.302, 0.0], [0.0, 0.0, 7.322432]], "positions": [[1.105314, 1.548266, 6.996236], [3.756314, 1.102734, 0.326195], [1.545686, 4.199266, 6.996236], [4.196686, 3.753734, 0.326195], [0.451971, 0.11635, 1.830608], [2.199029, 2.76735, 1.830608], [1.105314, 1.548266, 3.987411], [3.756314, 1.102734, 3.335021], [1.545686, 4.199266, 3.987411], [4.196686, 3.753734, 3.335021], [4.850029, -0.11635, 5.491824], [3.102971, 2.53465, 5.491824], [0.0, 0.0, 0.0], [2.651, 2.651, 0.0], [0.0, 0.0, 3.661216], [2.651, 2.651, 3.661216], [2.697245, -0.2572, 1.830608], [-0.046245, 2.3938, 1.830608], [2.604755, 0.2572, 5.491824], [0.046245, 2.9082, 5.491824]]}}, {"material": "PbGeO₃", "is_an_ordered_model_of_an_alloy": false, "strains_along_the_cell_vectors_in_the_plane_percent": [-2.38, -2.38], "principal_strains_in_the_plane_percent": [-2.38, -2.38], "strain_along_the_growth_percent": 2.55, "mean_bonds_A": {"Ge–O": 1.907}, "mean_B_O_B_angles_degrees": {"in the plane": 175.0, "across the plane": 180.0}, "electronic_permittivity_r2scan": 6.03, "share_of_exact_exchange": 0.166, "orbitals_of_the_edges_r2scan": {"valence": {"O 2p": 0.61, "Ge 4p": 0.009, "Pb 6s": 0.377}, "conduction": {"O 2s": 0.228, "O 2p": 0.122, "Ge 4s": 0.646}}, "gap_eV": {"r²SCAN": 0.263, "HSE06": 0.928, "dielectric-dependent hybrid": 0.954, "that hybrid with spin–orbit coupling": 0.929}, "structure_before_relaxing_A": {"symbols": ["O", "O", "O", "O", "O", "O", "O", "O", "O", "O", "O", "O", "Ge", "Ge", "Ge", "Ge", "Pb", "Pb", "Pb", "Pb"], "cell": [[5.302, 0.0, 0.0], [0.0, 5.302, 0.0], [0.0, 0.0, 7.79259]], "positions": [[1.19295, 1.45805, -0.194804], [3.84395, 1.19295, 0.194804], [1.45805, 4.10905, -0.194804], [4.10905, 3.84395, 0.194804], [0.265114, 0.0, 1.948147], [2.385886, 2.651, 1.948147], [1.45805, 1.19295, 4.091099], [4.10905, 1.45805, 3.70149], [1.19295, 3.84395, 4.091099], [3.84395, 4.10905, 3.70149], [-0.265114, 0.0, 5.844442], [2.916114, 2.651, 5.844442], [0.0, 0.0, 0.0], [2.651, 2.651, 0.0], [0.0, 0.0, 3.896295], [2.651, 2.651, 3.896295], [2.651, 0.0, 1.948147], [0.0, 2.651, 1.948147], [2.651, 0.0, 5.844442], [0.0, 2.651, 5.844442]]}, "structure_after_relaxing_A": {"symbols": ["O", "O", "O", "O", "O", "O", "O", "O", "O", "O", "O", "O", "Ge", "Ge", "Ge", "Ge", "Pb", "Pb", "Pb", "Pb"], "cell": [[5.302, 0.0, 0.0], [0.0, 5.302, 0.0], [0.0, -0.000453, 7.876675]], "positions": [[1.267102, 1.383364, 7.87617], [3.918102, 1.267184, 0.000505], [1.383898, 4.034364, 7.87617], [4.034898, 3.918184, 0.000505], [0.000711, -0.000113, 1.969169], [2.650289, 2.650887, 1.969169], [1.383898, 1.266957, 3.938842], [4.034898, 1.38359, 3.937833], [1.267102, 3.917957, 3.938842], [3.918102, 4.03459, 3.937833], [5.301289, -0.000339, 5.907506], [2.651711, 2.650661, 5.907506], [-0.0, 0.0, -0.0], [2.651, 2.651, -0.0], [-0.0, -0.000226, 3.938338], [2.651, 2.650774, 3.938338], [2.651011, -0.000113, 1.969169], [-1.1e-05, 2.650887, 1.969169], [2.650989, -0.000339, 5.907506], [1.1e-05, 2.650661, 5.907506]]}}], "superlattice": {"thicknesses_A": {"PbGeO₃": 21.7, "YAlO₃": 23.8}, "atoms_held": [1, 3, 6, 8, 11, 14, 17, 20, 23, 26, 29, 31, 34, 36, 39, 42, 45, 48, 51, 53, 56, 59, 63, 66, 70, 73, 76, 79, 82, 85, 89, 92, 95, 98, 102, 105, 108, 111, 115, 118], "structure_before_relaxing_A": {"symbols": ["O", "O", "O", "O", "O", "O", "O", "O", "O", "O", "O", "O", "O", "O", "O", "O", "O", "O", "O", "O", "O", "O", "O", "O", "O", "O", "O", "O", "O", "O", "O", "O", "O", "Ge", "Ge", "Ge", "Ge", "Ge", "Ge", "Ge", "Ge", "Ge", "Ge", "Ge", "Pb", "Pb", "Pb", "Pb", "Pb", "Pb", "Pb", "Pb", "Pb", "Pb", "Pb", "O", "O", "O", "O", "O", "O", "O", "O", "O", "O", "O", "O", "O", "O", "O", "O", "O", "O", "O", "O", "O", "O", "O", "O", "O", "O", "O", "O", "O", "O", "O", "O", "O", "O", "O", "O", "O", "O", "O", "Al", "Al", "Al", "Al", "Al", "Al", "Al", "Al", "Al", "Al", "Al", "Al", "Al", "Y", "Y", "Y", "Y", "Y", "Y", "Y", "Y", "Y", "Y", "Y", "Y", "Y"], "cell": [[5.302, 0.0, 0.0], [0.0, 5.302, 0.0], [0.0, -0.001246, 45.45876]], "positions": [[1.267102, 1.382571, 45.458255], [1.267102, 1.383364, 7.87617], [1.267102, 1.382911, 15.752845], [3.918102, 1.266731, 7.87718], [3.918102, 1.266278, 15.753855], [1.383898, 4.033571, 45.458255], [1.383898, 4.034364, 7.87617], [1.383898, 4.033911, 15.752845], [4.034898, 3.917731, 7.87718], [4.034898, 3.917278, 15.753855], [0.000711, 5.301887, 1.969169], [0.000711, 5.301434, 9.845844], [0.000711, 5.300981, 17.722519], [2.650289, 2.650887, 1.969169], [2.650289, 2.650434, 9.845844], [2.650289, 2.649981, 17.722519], [1.383898, 1.266957, 3.938842], [1.383898, 1.266504, 11.815517], [1.383898, 1.266051, 19.692192], [4.034898, 1.38359, 3.937833], [4.034898, 1.383137, 11.814508], [4.034898, 1.382684, 19.691183], [1.267102, 3.917957, 3.938842], [1.267102, 3.917504, 11.815517], [1.267102, 3.917051, 19.692192], [3.918102, 4.03459, 3.937833], [3.918102, 4.034137, 11.814508], [3.918102, 4.033684, 19.691183], [5.301289, 5.301661, 5.907506], [5.301289, 5.301208, 13.784181], [2.651711, 2.650661, 5.907506], [2.651711, 2.650208, 13.784181], [2.651711, 2.649755, 21.660856], [-0.0, -0.0, -0.0], [-0.0, 5.301547, 7.876675], [-0.0, 5.301094, 15.75335], [2.651, 2.650547, 7.876675], [2.651, 2.650094, 15.75335], [-0.0, 5.301774, 3.938338], [-0.0, 5.301321, 11.815013], [-0.0, 5.300868, 19.691688], [2.651, 2.650774, 3.938338], [2.651, 2.650321, 11.815013], [2.651, 2.649868, 19.691688], [2.651011, 5.301887, 1.969169], [2.651011, 5.301434, 9.845844], [2.651011, 5.300981, 17.722519], [5.301989, 2.650887, 1.969169], [5.301989, 2.650434, 9.845844], [5.301989, 2.649981, 17.722519], [2.650989, 5.301661, 5.907506], [2.650989, 5.301208, 13.784181], [1.1e-05, 2.650661, 5.907506], [1.1e-05, 2.650208, 13.784181], [1.1e-05, 2.649755, 21.660856], [1.105314, 1.54702, 23.165268], [1.105314, 1.54702, 30.4877], [1.105314, 1.54702, 37.810132], [3.756314, 1.101488, 23.817659], [3.756314, 1.101488, 31.140091], [3.756314, 1.101488, 38.462523], [3.756314, 1.102734, 0.326195], [1.545686, 4.19802, 23.165268], [1.545686, 4.19802, 30.4877], [1.545686, 4.19802, 37.810132], [4.196686, 3.752488, 23.817659], [4.196686, 3.752488, 31.140091], [4.196686, 3.752488, 38.462523], [4.196686, 3.753734, 0.326195], [0.451971, 0.115104, 25.322072], [0.451971, 0.115104, 32.644504], [0.451971, 0.115104, 39.966936], [2.199029, 2.766104, 25.322072], [2.199029, 2.766104, 32.644504], [2.199029, 2.766104, 39.966936], [1.105314, 1.54702, 27.478875], [1.105314, 1.54702, 34.801307], [1.105314, 1.54702, 42.123739], [3.756314, 1.101488, 26.826485], [3.756314, 1.101488, 34.148917], [3.756314, 1.101488, 41.471349], [1.545686, 4.19802, 27.478875], [1.545686, 4.19802, 34.801307], [1.545686, 4.19802, 42.123739], [4.196686, 3.752488, 26.826485], [4.196686, 3.752488, 34.148917], [4.196686, 3.752488, 41.471349], [4.850029, 5.184404, 21.660856], [4.850029, 5.184404, 28.983288], [4.850029, 5.184404, 36.30572], [4.850029, 5.184404, 43.628152], [3.102971, 2.533404, 28.983288], [3.102971, 2.533404, 36.30572], [3.102971, 2.533404, 43.628152], [-0.0, 5.300754, 23.491464], [-0.0, 5.300754, 30.813896], [-0.0, 5.300754, 38.136328], [2.651, 2.649754, 23.491464], [2.651, 2.649754, 30.813896], [2.651, 2.649754, 38.136328], [2.651, 2.651, 0.0], [-0.0, 5.300754, 27.15268], [-0.0, 5.300754, 34.475112], [-0.0, 5.300754, 41.797544], [2.651, 2.649754, 27.15268], [2.651, 2.649754, 34.475112], [2.651, 2.649754, 41.797544], [2.697245, 5.043554, 25.322072], [2.697245, 5.043554, 32.644504], [2.697245, 5.043554, 39.966936], [5.255755, 2.392554, 25.322072], [5.255755, 2.392554, 32.644504], [5.255755, 2.392554, 39.966936], [2.604755, 0.255954, 21.660856], [2.604755, 0.255954, 28.983288], [2.604755, 0.255954, 36.30572], [2.604755, 0.255954, 43.628152], [0.046245, 2.906954, 28.983288], [0.046245, 2.906954, 36.30572], [0.046245, 2.906954, 43.628152]]}, "structure_after_relaxing_A": {"symbols": ["O", "O", "O", "O", "O", "O", "O", "O", "O", "O", "O", "O", "O", "O", "O", "O", "O", "O", "O", "O", "O", "O", "O", "O", "O", "O", "O", "O", "O", "O", "O", "O", "O", "Ge", "Ge", "Ge", "Ge", "Ge", "Ge", "Ge", "Ge", "Ge", "Ge", "Ge", "Pb", "Pb", "Pb", "Pb", "Pb", "Pb", "Pb", "Pb", "Pb", "Pb", "Pb", "O", "O", "O", "O", "O", "O", "O", "O", "O", "O", "O", "O", "O", "O", "O", "O", "O", "O", "O", "O", "O", "O", "O", "O", "O", "O", "O", "O", "O", "O", "O", "O", "O", "O", "O", "O", "O", "O", "O", "Al", "Al", "Al", "Al", "Al", "Al", "Al", "Al", "Al", "Al", "Al", "Al", "Al", "Y", "Y", "Y", "Y", "Y", "Y", "Y", "Y", "Y", "Y", "Y", "Y", "Y"], "cell": [[5.302, 0.0, 0.0], [0.0, 5.302, 0.0], [0.0, -0.001246, 45.45876]], "positions": [[1.16675, 1.461271, 45.173023], [1.267102, 1.383364, 7.87617], [1.268882, 1.381979, 15.743995], [3.918102, 1.266731, 7.87718], [3.935219, 1.290508, 15.782484], [1.454387, 4.135841, 45.169844], [1.383898, 4.034364, 7.87617], [1.369396, 4.024688, 15.720613], [4.034898, 3.917731, 7.87718], [4.02207, 3.929586, 15.770703], [0.113701, 5.295631, 1.968263], [0.000711, 5.301434, 9.845844], [0.049558, 5.283996, 17.72704], [2.563484, 2.641202, 1.992977], [2.650289, 2.650434, 9.845844], [2.585532, 2.676684, 17.732028], [1.369201, 1.275004, 3.993845], [1.383898, 1.266504, 11.815517], [1.486299, 1.148071, 19.835271], [4.011495, 1.348194, 3.901763], [4.034898, 1.383137, 11.814508], [4.087284, 1.439092, 19.552078], [1.280008, 3.933962, 3.992313], [1.267102, 3.917504, 11.815517], [1.242189, 3.904238, 19.819961], [3.953469, 4.005997, 3.899886], [3.918102, 4.034137, 11.814508], [3.777217, 4.163127, 19.702681], [5.280202, 5.298889, 5.917557], [5.301289, 5.301208, 13.784181], [2.674391, 2.648535, 5.910047], [2.651711, 2.650208, 13.784181], [2.808343, 2.50699, 21.566591], [-0.039125, 0.024084, 0.026777], [0.0, 5.301547, 7.876675], [0.00385, 5.30025, 15.753106], [2.651, 2.650547, 7.876675], [2.641607, 2.655304, 15.750201], [0.015293, 5.303941, 3.957555], [0.0, 5.301321, 11.815013], [-0.023559, 5.300881, 19.705264], [2.63595, 2.653206, 3.91397], [2.651, 2.650321, 11.815013], [2.666227, 2.658819, 19.700347], [2.669438, 5.323542, 2.008239], [2.651011, 5.301434, 9.845844], [2.650939, 5.307953, 17.736274], [5.280233, 2.66969, 2.004401], [5.301989, 2.650434, 9.845844], [5.293791, 2.647143, 17.68532], [2.653296, 5.303728, 5.910992], [2.650989, 5.301208, 13.784181], [-0.001191, 2.652669, 5.910653], [1.1e-05, 2.650208, 13.784181], [0.02483, 2.662142, 21.680243], [1.204213, 1.4524, 23.350137], [1.105314, 1.54702, 30.4877], [1.104368, 1.548959, 37.8103], [3.80868, 1.106808, 23.721089], [3.756314, 1.101488, 31.140091], [3.756443, 1.104951, 38.463112], [3.800853, 1.146632, 0.106435], [1.618857, 4.211984, 23.221323], [1.545686, 4.19802, 30.4877], [1.54531, 4.199354, 37.810164], [4.184927, 3.77509, 23.775606], [4.196686, 3.752488, 31.140091], [4.194125, 3.756242, 38.464004], [4.171676, 3.80882, 0.107334], [0.424398, 0.062886, 25.349194], [0.451971, 0.115104, 32.644504], [0.447717, 0.115818, 39.954094], [2.236838, 2.775583, 25.3404], [2.199029, 2.766104, 32.644504], [2.201138, 2.766883, 39.960813], [1.107038, 1.545748, 27.467257], [1.105314, 1.54702, 34.801307], [1.093747, 1.549452, 42.101282], [3.7609, 1.097383, 26.818088], [3.756314, 1.101488, 34.148917], [3.749774, 1.096225, 41.483214], [1.553895, 4.194866, 27.491709], [1.545686, 4.19802, 34.801307], [1.545001, 4.206053, 42.099647], [4.210681, 3.737748, 26.842736], [4.196686, 3.752488, 34.148917], [4.202653, 3.748675, 41.486087], [5.021994, 5.338125, 21.583677], [4.850645, 5.185649, 28.986799], [4.850029, 5.184404, 36.30572], [4.902186, 5.21399, 43.596307], [3.105998, 2.526496, 28.987441], [3.102971, 2.533404, 36.30572], [3.022678, 2.561735, 43.607118], [0.070879, 5.256846, 23.507542], [0.0, 5.300754, 30.813896], [-0.001104, 5.302876, 38.129468], [2.637171, 2.628586, 23.508627], [2.651, 2.649754, 30.813896], [2.650179, 2.651419, 38.131911], [2.693034, 2.687902, 0.029344], [-0.002079, 5.28692, 27.160116], [0.0, 5.300754, 34.475112], [0.018737, 5.297975, 41.769605], [2.66593, 2.657201, 27.158972], [2.651, 2.649754, 34.475112], [2.628567, 2.652024, 41.78948], [2.697415, 5.063489, 25.294406], [2.697245, 5.043554, 32.644504], [2.697432, 5.044752, 39.963144], [5.278232, 2.378729, 25.324664], [5.255755, 2.392554, 32.644504], [5.252759, 2.394518, 39.962902], [2.694739, 0.121712, 21.656384], [2.605047, 0.255415, 28.980104], [2.604755, 0.255954, 36.30572], [2.613481, 0.24364, 43.627546], [0.050615, 2.904433, 28.977329], [0.046245, 2.906954, 36.30572], [0.004572, 2.873583, 43.625931]]}}, "run_times": ["r²SCAN relaxation of a strained layer in the DFT code, 4 runs (20 atoms): 17 to 38 s each on 16 vCPUs (AMD EPYC, Intel Xeon).", "r²SCAN bands and permittivity of a strained layer in the DFT code, 2 runs (20 atoms): 56 to 135 s each on 16 vCPUs (AMD EPYC, Intel Xeon).", "r²SCAN, HSE06, dielectric-dependent hybrid and spin–orbit levels of a strained layer in the DFT code, 2 runs (20 atoms): 87 to 205 s each on 16 vCPUs (Intel Xeon).", "r²SCAN relaxation of the superlattice (120 atoms): 166 s on 16 vCPUs (Intel Xeon)."]}